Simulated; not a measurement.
{"formula": "CaPdP2O7", "space_group": "Imma", "property": "infrared spectrum", "method": {"name": "r²SCAN, from the harmonic vibrations at Γ and the Born charges", "program": "dft", "known_error": "In our tests of r²SCAN on 200 measured infrared and Raman lines of 41 crystals, half of the frequencies were within 1.6% and nine in ten within 7%, soft ones worst, but no intensity was compared with a measurement."}, "notes": ["By symmetry, the optical modes are 8Ag + 5B1g + 6B2g + 8B3g, seen in Raman spectra alone; 11B1u + 10B2u + 8B3u, seen in infrared spectra alone; and 7Au, seen in neither.", "The lines are at their harmonic, transverse frequencies. Stability away from Γ wasn't calculated. Intensities are areas, averaged over directions and for a mole of the formula as it's written. A relative one has the largest as 100, and is null where symmetry forbids the line. Brackets give the direction of the field that is absorbed. Only the main shares of the kinetic energy are given. A line with no motion named may still stretch bonds."], "caution": "The crystal's structure or ground state is in some doubt; see the notes after the results.", "values": {"infrared_active_lines": 29, "strongest_line_cm-1": 980, "its_intensity_km_per_mol": 1645, "total_intensity_km_per_mol": 7135, "highest_polar_longitudinal_frequency_cm-1": 1277, "lines": [{"frequency_cm-1": 60, "symmetry": "B3u (∥ a)", "relative_intensity": 4, "raman_active": false, "kinetic_energy": "O 46%, Pd 40%"}, {"frequency_cm-1": 107, "symmetry": "Au", "relative_intensity": null, "raman_active": false, "kinetic_energy": "Pd 40%, Ca 37%, O 22%"}, {"frequency_cm-1": 123, "symmetry": "B3g", "relative_intensity": null, "raman_active": true, "kinetic_energy": "O 62%, P 38%", "motion": "shifts P₂O₇ groups"}, {"frequency_cm-1": 128, "symmetry": "Au", "relative_intensity": null, "raman_active": false, "kinetic_energy": "Ca 39%, O 32%"}, {"frequency_cm-1": 128, "symmetry": "B3u (∥ a)", "relative_intensity": 9, "raman_active": false, "kinetic_energy": "Ca 54%, Pd 27%, O 17%"}, {"frequency_cm-1": 129, "symmetry": "B1g", "relative_intensity": null, "raman_active": true, "kinetic_energy": "O 78%, P 22%", "motion": "turns P₂O₇ groups"}, {"frequency_cm-1": 140, "symmetry": "B2u (∥ b)", "relative_intensity": 0, "raman_active": false, "kinetic_energy": "O 44%, Ca 26%, P 16%"}, {"frequency_cm-1": 150, "symmetry": "B1u (∥ c)", "relative_intensity": 0, "raman_active": false, "kinetic_energy": "Ca 71%"}, {"frequency_cm-1": 152, "symmetry": "B2g", "relative_intensity": null, "raman_active": true, "kinetic_energy": "O 66%, P 34%", "motion": "shifts P₂O₇ groups"}, {"frequency_cm-1": 181, "symmetry": "B2u (∥ b)", "relative_intensity": 9, "raman_active": false, "kinetic_energy": "Ca 71%, O 18%"}, {"frequency_cm-1": 182, "symmetry": "B1u (∥ c)", "relative_intensity": 0, "raman_active": false, "kinetic_energy": "Pd 78%, Ca 20%"}, {"frequency_cm-1": 187, "symmetry": "B3u (∥ a)", "relative_intensity": 0, "raman_active": false, "kinetic_energy": "O 77%, Pd 17%", "motion": "bends P₂O₇ groups"}, {"frequency_cm-1": 188, "symmetry": "B1g", "relative_intensity": null, "raman_active": true, "kinetic_energy": "O 100%", "motion": "bends P₂O₇ groups"}, {"frequency_cm-1": 192, "symmetry": "B2g", "relative_intensity": null, "raman_active": true, "kinetic_energy": "O 100%", "motion": "turns P₂O₇ groups"}, {"frequency_cm-1": 193, "symmetry": "Ag", "relative_intensity": null, "raman_active": true, "kinetic_energy": "O 68%, P 32%", "motion": "shifts P₂O₇ groups"}, {"frequency_cm-1": 221, "symmetry": "Au", "relative_intensity": null, "raman_active": false, "kinetic_energy": "O 48%, Pd 23%, Ca 19%"}, {"frequency_cm-1": 224, "symmetry": "B1u (∥ c)", "relative_intensity": 3, "raman_active": false, "kinetic_energy": "Ca 68%, Pd 23%"}, {"frequency_cm-1": 230, "symmetry": "B3u (∥ a)", "relative_intensity": 7, "raman_active": false, "kinetic_energy": "Pd 50%, O 34%"}, {"frequency_cm-1": 236, "symmetry": "B2u (∥ b)", "relative_intensity": 10, "raman_active": false, "kinetic_energy": "Ca 67%, Pd 25%"}, {"frequency_cm-1": 245, "symmetry": "B1u (∥ c)", "relative_intensity": 0, "raman_active": false, "kinetic_energy": "O 50%, Pd 26%"}, {"frequency_cm-1": 282, "symmetry": "B3u (∥ a)", "relative_intensity": 0, "raman_active": false, "kinetic_energy": "O 64%, Pd 25%"}, {"frequency_cm-1": 288, "symmetry": "Au", "relative_intensity": null, "raman_active": false, "kinetic_energy": "O 89%", "motion": "bends P₂O₇ groups"}, {"frequency_cm-1": 289, "symmetry": "B3g", "relative_intensity": null, "raman_active": true, "kinetic_energy": "O 85%"}, {"frequency_cm-1": 295, "symmetry": "Ag", "relative_intensity": null, "raman_active": true, "kinetic_energy": "O 96%", "motion": "bends P₂O₇ groups"}, {"frequency_cm-1": 302, "symmetry": "B1u (∥ c)", "relative_intensity": 15, "raman_active": false, "kinetic_energy": "O 86%", "motion": "bends P₂O₇ groups"}, {"frequency_cm-1": 306, "symmetry": "B2g", "relative_intensity": null, "raman_active": true, "kinetic_energy": "O 100%", "motion": "bends P₂O₇ groups"}, {"frequency_cm-1": 314, "symmetry": "B3g", "relative_intensity": null, "raman_active": true, "kinetic_energy": "O 73%, P 27%", "motion": "bends P₂O₇ groups"}, {"frequency_cm-1": 353, "symmetry": "B2u (∥ b)", "relative_intensity": 0, "raman_active": false, "kinetic_energy": "O 79%, P 18%", "motion": "bends P₂O₇ groups"}, {"frequency_cm-1": 368, "symmetry": "B2u (∥ b)", "relative_intensity": 2, "raman_active": false, "kinetic_energy": "O 47%, Ca 19%, P 18%"}, {"frequency_cm-1": 369, "symmetry": "B1g", "relative_intensity": null, "raman_active": true, "kinetic_energy": "O 80%, P 20%", "motion": "bends P₂O₇ groups"}, {"frequency_cm-1": 403, "symmetry": "B1u (∥ c)", "relative_intensity": 8, "raman_active": false, "kinetic_energy": "O 50%, P 28%, Pd 16%", "motion": "bends P₂O₇ groups"}, {"frequency_cm-1": 408, "symmetry": "Ag", "relative_intensity": null, "raman_active": true, "kinetic_energy": "O 62%, P 38%", "motion": "bends P₂O₇ groups"}, {"frequency_cm-1": 423, "symmetry": "Au", "relative_intensity": null, "raman_active": false, "kinetic_energy": "O 70%, P 22%", "motion": "bends P₂O₇ groups"}, {"frequency_cm-1": 461, "symmetry": "Ag", "relative_intensity": null, "raman_active": true, "kinetic_energy": "O 95%", "motion": "bends P₂O₇ groups"}, {"frequency_cm-1": 471, "symmetry": "B1u (∥ c)", "relative_intensity": 9, "raman_active": false, "kinetic_energy": "O 84%", "motion": "bends P₂O₇ groups"}, {"frequency_cm-1": 482, "symmetry": "B3g", "relative_intensity": null, "raman_active": true, "kinetic_energy": "O 61%, P 39%", "motion": "bends P₂O₇ groups"}, {"frequency_cm-1": 483, "symmetry": "B2u (∥ b)", "relative_intensity": 12, "raman_active": false, "kinetic_energy": "O 56%, P 41%", "motion": "bends P₂O₇ groups"}, {"frequency_cm-1": 506, "symmetry": "B3u (∥ a)", "relative_intensity": 2, "raman_active": false, "kinetic_energy": "O 93%", "motion": "bends P₂O₇ groups"}, {"frequency_cm-1": 525, "symmetry": "B2g", "relative_intensity": null, "raman_active": true, "kinetic_energy": "O 98%", "motion": "bends P₂O₇ groups"}, {"frequency_cm-1": 550, "symmetry": "B1g", "relative_intensity": null, "raman_active": true, "kinetic_energy": "O 83%, P 17%", "motion": "bends P₂O₇ groups"}, {"frequency_cm-1": 584, "symmetry": "B2g", "relative_intensity": null, "raman_active": true, "kinetic_energy": "O 79%, P 21%", "motion": "bends P₂O₇ groups"}, {"frequency_cm-1": 597, "symmetry": "B3u (∥ a)", "relative_intensity": 8, "raman_active": false, "kinetic_energy": "O 75%, P 18%", "motion": "bends P₂O₇ groups"}, {"frequency_cm-1": 597, "symmetry": "B3g", "relative_intensity": null, "raman_active": true, "kinetic_energy": "O 83%, P 17%", "motion": "bends P₂O₇ groups"}, {"frequency_cm-1": 611, "symmetry": "Au", "relative_intensity": null, "raman_active": false, "kinetic_energy": "O 80%", "motion": "bends P₂O₇ groups"}, {"frequency_cm-1": 618, "symmetry": "B2u (∥ b)", "relative_intensity": 25, "raman_active": false, "kinetic_energy": "O 83%", "motion": "bends P₂O₇ groups"}, {"frequency_cm-1": 639, "symmetry": "B1u (∥ c)", "relative_intensity": 10, "raman_active": false, "kinetic_energy": "O 84%", "motion": "bends P₂O₇ groups"}, {"frequency_cm-1": 650, "symmetry": "Ag", "relative_intensity": null, "raman_active": true, "kinetic_energy": "O 91%", "motion": "bends P₂O₇ groups"}, {"frequency_cm-1": 734, "symmetry": "B1u (∥ c)", "relative_intensity": 7, "raman_active": false, "kinetic_energy": "O 55%, P 45%", "motion": "stretches P–O symmetrically"}, {"frequency_cm-1": 762, "symmetry": "Ag", "relative_intensity": null, "raman_active": true, "kinetic_energy": "O 57%, P 43%", "motion": "stretches P–O symmetrically"}, {"frequency_cm-1": 891, "symmetry": "B2u (∥ b)", "relative_intensity": 16, "raman_active": false, "kinetic_energy": "O 80%, P 20%", "motion": "stretches P–O"}, {"frequency_cm-1": 894, "symmetry": "B3g", "relative_intensity": null, "raman_active": true, "kinetic_energy": "O 78%, P 22%", "motion": "stretches P–O"}, {"frequency_cm-1": 965, "symmetry": "B3g", "relative_intensity": null, "raman_active": true, "kinetic_energy": "O 94%", "motion": "stretches P–O"}, {"frequency_cm-1": 972, "symmetry": "B2u (∥ b)", "relative_intensity": 12, "raman_active": false, "kinetic_energy": "O 95%", "motion": "stretches P–O"}, {"frequency_cm-1": 974, "symmetry": "B1u (∥ c)", "relative_intensity": 47, "raman_active": false, "kinetic_energy": "O 75%, P 25%", "motion": "stretches P–O"}, {"frequency_cm-1": 980, "symmetry": "B3u (∥ a)", "relative_intensity": 100, "raman_active": false, "kinetic_energy": "O 60%, P 40%", "motion": "stretches P–O antisymmetrically"}, {"frequency_cm-1": 981, "symmetry": "B1g", "relative_intensity": null, "raman_active": true, "kinetic_energy": "O 59%, P 41%", "motion": "stretches P–O antisymmetrically"}, {"frequency_cm-1": 983, "symmetry": "Au", "relative_intensity": null, "raman_active": false, "kinetic_energy": "O 59%, P 41%", "motion": "stretches P–O antisymmetrically"}, {"frequency_cm-1": 1007, "symmetry": "Ag", "relative_intensity": null, "raman_active": true, "kinetic_energy": "O 72%, P 28%", "motion": "stretches P–O"}, {"frequency_cm-1": 1050, "symmetry": "B2g", "relative_intensity": null, "raman_active": true, "kinetic_energy": "O 58%, P 42%", "motion": "stretches P–O antisymmetrically"}, {"frequency_cm-1": 1215, "symmetry": "B3g", "relative_intensity": null, "raman_active": true, "kinetic_energy": "O 63%, P 37%", "motion": "stretches P–O antisymmetrically"}, {"frequency_cm-1": 1220, "symmetry": "B1u (∥ c)", "relative_intensity": 69, "raman_active": false, "kinetic_energy": "O 61%, P 39%", "motion": "stretches P–O antisymmetrically"}, {"frequency_cm-1": 1228, "symmetry": "B2u (∥ b)", "relative_intensity": 45, "raman_active": false, "kinetic_energy": "O 60%, P 40%", "motion": "stretches P–O antisymmetrically"}, {"frequency_cm-1": 1243, "symmetry": "Ag", "relative_intensity": null, "raman_active": true, "kinetic_energy": "O 60%, P 40%", "motion": "stretches P–O antisymmetrically"}]}, "structure": {"cell": {"a": 5.873, "b": 12.963, "c": 7.26}, "sites": [["Ca", "4a", 0, 0, 0], ["Pd", "4c", 0.25, 0.25, 0.25], ["P", "8h", 0, 0.1398, 0.5616], ["O", "4e", 0, 0.25, 0.6632], ["O", "8h", 0, 0.0574, 0.7031], ["O", "16j", 0.2192, 0.1374, 0.4434]], "relaxed_in": "r²SCAN", "starting_structure": "a calculated one from the Materials Cloud three-dimensional crystals database, as copied in the data set Massive Atomic Diversity"}, "ground_state": {"method": "r²SCAN", "program": "dft", "energy_above_hull_meV_per_atom": 0, "magnetic_order": "none"}, "notes_on_the_results": {"notes": ["The Born charges, as means over directions and each element's atoms, are 2.84 for Ca, 1.55 for Pd, 3.52 for P and −1.63 for O.", "The remaining notes are on the crystal's structure and ground state.", "In our tests on compounds of Rh, Ir, Pd, Pt or Au with oxygen or a halogen, so narrow a gap in r²SCAN was typically 45 to 65% narrower than HSE06's, which may itself be too wide."]}, "run_times": {"this_property": ["r²SCAN DFPT Γ-point phonons, permittivity and Born charges with their ground state (22 atoms, 135 k-points, 135-point k-mesh for the density and further k-points of its own for the field's response): 3.1 min on 16 vCPUs (AMD EPYC)."]}}